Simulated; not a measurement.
{"formula": "Rb2PtH6", "space_group": "Fm-3m", "property": "refractive index and optical absorption", "method": {"name": "r²SCAN by independent particles, moved to HSE06's gap, without excitons, local fields, phonons or spin–orbit coupling", "program": "dft", "known_error": "In our tests on 54 crystals with direct gaps over 1.2 eV, it missed the refractive index measured below the gap by 3% on average, while Abbe numbers were about a quarter too high, and absorption near the edge was often only half the measured."}, "notes": ["The onsets share the error of HSE06's gap. In our tests on nine compounds of Pd, Pt or Ir without moments, none an oxide, fluoride or chloride, HSE06 missed the measured gap by 0.3 eV on average, either way.", "The remaining notes are on the crystal's structure and ground state.", "The gap in r²SCAN is typically 20 to 30% too narrow, by our tests.", "With spin–orbit coupling a gap in r²SCAN is usually too narrow, so it needn't be nearer the real one than the gap without."], "caution": "Some of these results are doubtful; see the notes after them.", "structure": {"cell": {"a": 8.505}, "sites": [["Rb", "8c", 0.25, 0.25, 0.25], ["Pt", "4a", 0, 0, 0], ["H", "24e", 0.193, 0, 0]], "relaxed_in": "r²SCAN", "starting_structure": "a calculated one from the Materials Project"}, "values": {"refractive_index_at_long_wavelengths": 1.71, "electronic_permittivity": 2.92, "refractive_index_at_589_nm": 1.75, "abbe_number": 27, "onset_of_direct_absorption_at_1_per_μm_eV": 5.09, "onset_above_band_gap_eV": 0.01, "onset_of_direct_absorption_at_10_per_μm_eV": 5.29, "direct_absorption_at_589_nm_per_μm": 0, "efficiency_of_an_ideal_solar_cell_0.5_μm_thick_by_direct_absorption_percent": 0.0}, "ground_state": {"method": "r²SCAN", "program": "dft", "energy_above_hull_meV_per_atom": 0, "magnetic_order": "none"}, "notes_on_the_results": {"notes": ["Every transition is moved up by 0.67 eV, which makes the least direct gap 5.09 eV, as in HSE06. That is also its band gap, to within 0.02 eV.", "The transition across r²SCAN's least direct gap, at X, is allowed: its Kane energy 2|p|²/m is 2.11 eV, as a mean over polarisations. That is summed over the 2 transitions within about 0.03 eV of the lowest.", "Up to 12 eV, the mean ε₂, smoothed, has 5 peaks, of which the lowest in energy and the most prominent are 3.9 at 5.9 eV, 5.0 at 7.1 eV, 3.0 at 8.2 eV and 2.4 at 10.6 eV.", "Spin–orbit coupling, which is left out, narrows the least direct gap by 0.14 eV, and may move the onsets by as much."]}, "run_times": {"this_property": ["HSE06 single point with band energies (9 atoms, 3×3×3 k-mesh, bands at 4 k-points): 7 s on 16 vCPUs (AMD EPYC).", "r²SCAN single point with independent-particle optics, 2 runs (9 atoms, 5×5×5 k-mesh): 5 s (1 k-point for the optics, 23 empty bands) and 13 s (37 empty bands) on 4 vCPUs (AMD EPYC).", "Together these used 3.1 vCPU-minutes."]}}